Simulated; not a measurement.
{"formula": "Sr2SeBr2", "space_group": "R-3m", "property": "one free layer's structure and bands, and the energy to peel it off the crystal", "method": {"name": "r²SCAN+rVV10, with HSE06 for the gap that is marked so", "program": "dft", "known_error": "In our tests its exfoliation energies lay within the wide scatter of measurements for three crystals and 35% under the one measurement for a fourth, the gaps of 11 monolayers were on average a fifth narrower than tunnelling spectra give on a substrate (which itself narrows them), and the ionisation energies of three dichalcogenides were within 0.15 eV of the usual values on a substrate, so that with the narrow gaps their affinities came out 0.4 to 0.6 eV too large, while wide-gap BN's ionisation energy was 1.5 eV too small. Those tests were all without HSE06."}, "notes": ["The layer's values leave out spin–orbit coupling.", "The shortest contact between the crystal's layers is Br–Br.", "The layer was relaxed with about 14 Å of vacuum between its images, keeping its symmetry, and wasn't tested for distortions or unstable vibrations. Its cell is converged to about 0.3% by its stress, with any steps made between relaxations in fixed cells.", "The space group and the ground state are the bulk crystal's, as are the sizes of the errors in the later notes, though their warnings about the method hold for the layer too.", "The remaining notes are on the crystal's structure and ground state.", "The gap in r²SCAN+rVV10 is typically 20 to 30% too narrow, by our tests."], "caution": "Some of these results are doubtful; see the notes after them.", "structure": {"free_layer": {"layer_group_in_its_standard_setting": "p-3m1", "cell": {"a": 4.47, "b": 4.47, "gamma": 120.0}, "columns": ["element", "x", "y", "height_Å"], "atoms": [["Sr", 0.6667, 0.3333, -1.795], ["Sr", 0.3333, 0.6667, 1.795], ["Se", 0.0, 0.0, 0.0], ["Br", 0.3333, 0.6667, -3.395], ["Br", 0.6667, 0.3333, 3.395]], "relaxed_in": "r²SCAN+rVV10"}, "bulk_crystal": {"cell": {"a": 4.47, "c": 29.426}, "sites": [["Sr", "6c", 0, 0, 0.3942], ["Se", "3a", 0, 0, 0], ["Br", "6c", 0, 0, 0.2183]], "relaxed_in": "r²SCAN+rVV10", "starting_structure": "a calculated one from the Alexandria database"}}, "values": {"exfoliation_energy_meV_per_Å2": 10.1, "exfoliation_energy_meV_per_atom": 35, "exfoliation_energy_from_a_better_stacking_meV_per_Å2": 11.0, "layer_band_gap_eV": 3.92, "layer_gap_is_direct": false, "layer_least_direct_gap_eV": 4.3, "layer_valence_top_at": "Γ", "layer_conduction_bottom_at": "M", "layer_band_gap_hse06_eV": 4.45, "layer_ionisation_energy_eV": 7.03, "layer_electron_affinity_eV": 3.11, "layer_magnetic_order": "none", "layer_thickness_between_outermost_nuclei_Å": 6.79, "layer_strain_when_freed_percent": 0.0, "layer_spacing_in_the_crystal_Å": 9.81, "shortest_contact_between_layers_Å": 3.99}, "ground_state": {"method": "r²SCAN+rVV10", "program": "dft", "energy_above_hull_meV_per_atom": 41, "magnetic_order": "none"}, "notes_on_the_results": {"notes": ["By an estimate from runs of rigid layers, the crystal would gain 0.9 meV/Å² by sliding its layers to another stacking.", "Where the edges lie is less sure than the gap, since other valleys may come close.", "In HSE06, by the DFT code, at the same positions and without spin–orbit coupling, the layer's gap is 4.45 eV, indirect by 0.41 eV. The crystal's gap in HSE06 is 4.39 eV."]}, "run_times": {"this_property": ["r²SCAN+rVV10 single point, 7 runs (5 atoms): from 3 s to 15 s (both of those: 75 k-points) on 4 vCPUs, summing to 44 s.", "r²SCAN+rVV10 relaxation in a fixed cell, 2 runs (5 atoms, 25 k-points, cell with vacuum): 6 s (4 steps) and 9 s (3 steps) on 4 vCPUs (AMD EPYC).", "r²SCAN+rVV10 single point with band energies, 3 runs (5 atoms, 25 k-points, cell with vacuum): from 8 s (bands at 31 k-points) to 28 s (bands at 55 k-points) on 4 vCPUs, summing to 44 s.", "HSE06 single point with band energies, 2 runs (5 atoms, bands at 2 k-points): 11 s (25 k-points, cell with vacuum) and 12 s (49 k-points) on 16 vCPUs.", "Together these used 13 vCPU-minutes."]}}